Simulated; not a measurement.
{"formula": "YAu2GaAl", "space_group": "P4/nmm", "property": "surface energy and work function", "of": {"face": "(1 0 0)", "termination": "YAu2GaAl, with YAu2GaAl at 2.14 Å beneath it as cut"}, "method": {"name": "r²SCAN on a slab", "program": "dft", "known_error": "In our r²SCAN tests, work functions were 0.2 eV too low on average and up to 0.7 (37 faces of 16 crystals), and five elements' mean surface energies within 21% of measurement; compounds' are untested."}, "notes": ["The surface stress is rough: in our test on one face of a metal, it went from 0.8 to 1.9 N/m with the mesh and the thickness.", "The cut breaks 13.2 Y–Au (3.30 to 3.37 Å), 8.8 Y–Ga (3.24 Å), 4.4 Al–Al (3.03 Å), 4.4 Au–Al (2.56 Å), 4.4 Au–Au (3.03 Å), 4.4 Au–Ga (2.59 Å) and 4.4 Y–Al (3.47 Å) bonds per nm², for the two new faces together.", "The slab is bare and stoichiometric. A learned potential (PET-OMat) chose its cut and starting positions, from which r²SCAN relaxed it. A reconstruction may have been missed, and no other thickness was tried.", "The values leave out spin–orbit coupling."], "structure": {"origin_choice": 2, "cell": {"a": 4.278, "c": 10.66}, "sites": [["Y", "2c", 0.25, 0.25, 0.2442], ["Au", "2a", 0.75, 0.25, 0], ["Au", "2c", 0.25, 0.25, 0.6318], ["Ga", "2c", 0.25, 0.25, 0.8634], ["Al", "2b", 0.75, 0.25, 0.5]], "relaxed_in": "r²SCAN", "starting_structure": "a calculated one from the Open Quantum Materials Database", "slab": {"atoms": 30, "thickness_A": 12.8, "surface_cell": {"a": 4.28, "b": 10.66, "gamma": 90.0}}}, "values": {"surface_energy_J_per_m2": 1.31, "work_function_eV": 4.33, "tensile_surface_stress_averaged_over_directions_N_per_m": 1.0, "outer_atoms_move_out_from_slab_middle_A": {"Y": -0.26, "Au": {"least": -0.28, "greatest": 0.43}, "Ga": 0.19, "Al": -0.1}}, "ground_state": {"method": "r²SCAN", "program": "dft", "energy_above_hull_meV_per_atom": 0, "magnetic_order": "none"}, "run_times": {"this_property": ["The learned potential PET-OMat, first guess at the structure, which DFT may not use (10 atoms): 8 s on 4 vCPUs (Intel Xeon).", "The learned potential PET-OMat, screening and relaxations of candidate slabs, 3 runs (at most 112 atoms): from 34 s (1 face) to 4.2 min (13 faces) on 16 vCPUs (Intel Xeon), summing to 5.8 min.", "r²SCAN relaxation in a fixed cell, 3 runs (cell with vacuum): from 34 s (20 atoms, 36 k-points, 5 steps) to 51 s (30 atoms, 36 k-points, 9 steps) on 16 vCPUs, summing to 2.3 min.", "r²SCAN single point, 6 runs: from 12 s (20 atoms, 567 k-points) to 45 s (40 atoms, 45 k-points, cell with vacuum) on 16 vCPUs (AMD EPYC), summing to 3.0 min.", "Together these used 3.0 vCPU-hours.", "These runs were for 3 cuts of its faces together."]}}